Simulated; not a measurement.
{"fragment": "Sc(acac)", "formula": "ScC5H7O2", "abbreviations": {"acac": "acetylacetonate, C5H7O2"}, "face": "Al₃Sc(111)", "about": "Part of a network of reactions for the thermal atomic layer deposition of Al3Sc on itself. The slab was cut from the crystal at rev-vdW-DF2's lattice (a = 4.094 Å), and is 7.3 Å thick, with its lowest 50% of atoms held and Al and Sc outermost. In rev-vdW-DF2 it had the lowest surface energy of 9 endings of 5 low-index faces that aren't polar, each in its smallest cell, at chemical potentials midway between those of the film's equilibria with its two neighbouring solids. In rev-vdW-DF2's tests of this slab with Cl, CO and an adatom, a finer k-mesh than the energies' moved an energy of adsorption by up to 0.03 eV (2.3%), a wider cell (where the site was the same) by 0.04 eV (2.8%), and more held layers by 0.11 eV (7.6%), where the percentages are of those energies' mean size.", "method": "Plane-wave PAW DFT. rev-vdW-DF2 made the structures and vibrations, from starts that learned potentials proposed, and r²SCAN+rVV10, optB88-vdW and RPBE are single points on those structures. optB88-vdW is close kin to rev-vdW-DF2, so their agreement shows little, and RPBE has no dispersion, so it binds large fragments too weakly. A star marks what is adsorbed. Each fragment is alone in its cell on a clean face, where a film that grows is crowded and rough. Energies are electronic, with no zero-point energy unless they say so. The slab is Al48Sc16, with its lowest 32 atoms held, in a cell of 1.16 nm² by 27.5 Å, with a dipole correction. Its k-mesh is 2×2 shifted for structures and 3×3 shifted for energies, which are extrapolated from a Gaussian smearing of 0.2 eV. Each energy had a search for lower electronic states. rev-vdW-DF2's also tested for a magnet, and the other methods have spin only where it found one. Free molecules and solids were relaxed in rev-vdW-DF2 too, in cells and meshes of their own, and each method has one cutoff for them and the slab. Atoms count as bonded within 1.22 times the sum of their covalent radii plus 0.1 Å, and hollows of different stacking aren't told apart. Wavenumbers are with the slab held still, so by the reduced mass the stretch of a bond to one of its atoms is too low, by up to about half where that atom is much the lighter.", "search": "The learned potential PET-MAD relaxed 112 starts, which were made by docking it at random sites. It then tried 96 changes to the lowest. Another learned potential relaxed 144 more starts. DFT relaxed 5 of the proposed structures.", "known_errors": ["Against 9 binding energies of H, O and small molecules on Ru, Rh and Ir, derived from measurements, the mean absolute error was 0.33 eV (29% of the mean size) in rev-vdW-DF2, 0.49 (43%) in r²SCAN+rVV10, 0.33 (29%) in optB88-vdW and 0.29 (25%) in RPBE. In rev-vdW-DF2, all of them were too strong. RPBE's error is mostly that of NH₃ and two alkanes, which it binds too weakly or not at all. In rev-vdW-DF2, 7 differences between them of over 0.2 eV (0.61 on average) were 25% off, and 100% had the right sign. So rev-vdW-DF2 missed our pass mark (0.2 eV and 25%, with differences under 50% off and 85% right in sign). Trends between faces are barely tested. No measured case had a halogen, a precursor or a large ligand, or was on Mo or a compound.", "In all 26 whole reactions that were checked against tabulated enthalpies (of metal halides, carbonyls and RuO₄), all four methods put the way from the gaseous precursor to the film too far uphill, by a mean 1.6 to 1.9 eV a molecule (47% to 57% of the mean size). Their spread doesn't show this error, and how it's shared among the steps is unknown.", "A random 75 early fragments were searched again, about three times as hard and from another seed. In rev-vdW-DF2 that found a state over 0.1 eV lower (3% of a mean formation energy) in 6 of them, by at most 0.8 eV. The larger ones among them had had about 50 to 65 starts on PET-MAD, where later ones have 112."], "first_starts_that_became_something_else_on_PET-MAD": {"ScO(CH3CCHC(CH3)O)*": 3, "ScO2(CH3CCHCCH3)*": 1}, "formation_energy_eV": {"reaction": "Sc(solid) + 5 CH4(g) + 2 H2O(g) → Sc(acac)* + 8.5 H2(g)", "rev-vdW-DF2": 1.99, "r²SCAN+rVV10": 2.47, "optB88-vdW": 1.75, "RPBE": 3.52, "range": "1.77 eV, 73% of their mean size (0.72 eV without RPBE)", "signs": "agree"}, "in_rev-vdW-DF2": {"bonded": "Sc to 3 Al and 1 Sc; O to 1 Sc", "bonds_to_the_slab_Å": {"Sc1–Al(s)": [2.76, 2.77, 3.06], "Sc1–Sc(s)": [3.32], "O15–Sc(s)": [2.27]}, "own_bonds_Å": {"C2–C6": 1.5, "Sc1–O7": 1.98, "C6–O7": 1.3, "C6–C8": 1.4, "C8–C10": 1.4, "C10–C11": 1.49, "Sc1–O15": 2.13, "C10–O15": 1.32}, "bader_charge_e": 0.56, "bader_charges_e": {"Sc1": 1.54, "C2": 0.03, "C6": 0.69, "O7": -1.2, "C8": -0.04, "C10": 0.64, "C11": 0.0, "O15": -1.24}, "work_function_eV": {"clean": 4.43, "with_it": 3.35}, "d_band_centre_of_the_bonded_atoms_when_clean_eV": 1.95, "largest_move_of_a_slab_atom_Å": 0.32, "wavenumbers_cm-1": "31 43 55 94 118 124 141 160 171 199 227 240 258 326 411 451 503 554 620 644 795 911 934 995 1000 1008 1009 1172 1263 1319 1343 1353 1383 1396 1418 1418 1455 1520 2873 2902 2945 2991 3038 3047 3108", "poses_and_their_eV_above_it_on_the_structures_mesh": [["Sc to 3 Al and 1 Sc; O to 1 Sc", 0.0], ["Sc to 3 Al and 1 Sc; O to 1 Sc", 0.02], ["Sc to 3 Al and 1 Sc; C to 1 Al and 1 Sc; O to 1 Sc", 0.13], ["Sc to 3 Al and 1 Sc; C to 1 Al and 1 Sc; O to 1 Al and 1 Sc; C to 1 Sc", 0.26]], "structure_Å": "Sc1 0.00 0.00 2.06; C2 -0.16 0.27 6.39; H3 -0.04 -0.81 6.58; H4 -0.85 0.69 7.13; H5 0.83 0.72 6.51; C6 -0.64 0.48 4.98; O7 0.12 -0.01 4.04; C8 -1.83 1.15 4.71; H9 -2.40 1.51 5.56; C10 -2.39 1.42 3.45; C11 -3.68 2.15 3.34; H12 -4.09 2.40 4.33; H13 -3.54 3.08 2.75; H14 -4.41 1.54 2.78; O15 -1.83 1.06 2.30; Sc(s) -2.33 1.33 0.11; Al(s) 0.53 1.48 -0.21; Al(s) 1.95 -1.14 0.00; Al(s) -1.02 -1.22 -0.20"}, "run_times": ["a search for a fragment's poses with the learned potential PET-MAD (79 atoms): 631 s on 16 vCPUs (AMD EPYC).", "relaxations with a learned potential, and not DFT (79 atoms): 25 s on one shared H100.", "rev-vdW-DF2 relaxation of a slab, 6 runs (64 to 79 atoms): 17 to 777 s each on 16 vCPUs (AMD EPYC, Intel Xeon).", "rev-vdW-DF2 single point on a slab, with a search for lower electronic states, 3 runs (64 to 79 atoms): 16 to 222 s each on 16 vCPUs (AMD EPYC).", "r²SCAN+rVV10 single point on a slab, with a search for lower electronic states, 2 runs (64 to 79 atoms): 87 to 221 s each on 16 vCPUs (AMD EPYC, Intel Xeon).", "optB88-vdW single point on a slab, with a search for lower electronic states, 2 runs (64 to 79 atoms): 23 to 97 s each on 16 vCPUs (AMD EPYC, Intel Xeon).", "RPBE single point on a slab, with a search for lower electronic states, 2 runs (64 to 79 atoms): 19 to 75 s each on 16 vCPUs (AMD EPYC, Intel Xeon).", "rev-vdW-DF2 force constants of an adsorbate by finite differences in the DFT code, 3 runs (79 atoms): 398 to 505 s each on 16 vCPUs (AMD EPYC, Intel Xeon)."]}